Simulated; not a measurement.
{"series": "Wurtzites with 8 La on cation sites, in a cell of 48 formula units, as a film at +2% strain", "what_changes": "the host", "about": "These values are gathered from the members' own records, and the series may have further members that aren't given here. A pair of members is compared in the methods that have both. The methods disagree on it if two put it in opposite orders, each by more than any stated margin, and it's otherwise too close to tell if one is within that margin. Signs are counted likewise. A percentage is null where the mean size is within the margin. Agreement between methods doesn't show that they're right.", "quantities": [{"quantity": "the wurtzite phase's gap, in eV", "methods_and_checks": ["DFT, from structures that the learned potential PET-MAD proposed. Each semilocal functional has its own relaxations, and any other method is a single point on those of r²SCAN+rVV10. A film is a bulk cell, strained from its own composition's stress-free wurtzite phase. The gap counts a defect's level. The nearest checks against measurements follow. The HSE06 gap, against AlScN, AlBN, AlYN and ZnMgO films: 12% off on 13 values (mark 10%); the changes are 39% off; 7 of 8 go the right way. This missed our marks."], "members": [{"member": "AlN", "r²SCAN+rVV10": 2.78, "r²SCAN": 2.81, "PBEsol": 2.24, "LDA": 2.34, "HSE06": 3.58}, {"member": "GaN", "r²SCAN+rVV10": 1.6, "r²SCAN": 1.61, "PBEsol": 1.2, "LDA": 1.33, "HSE06": 2.47}, {"member": "Al0.75Sc0.25N", "r²SCAN+rVV10": 2.51, "r²SCAN": 2.54, "PBEsol": 2.09, "LDA": 2.12, "HSE06": 3.28}, {"member": "Al0.67Sc0.33N", "r²SCAN+rVV10": 2.4, "r²SCAN": 2.42, "PBEsol": 2.02, "LDA": 2.03, "HSE06": 3.15}], "agreement": {"margin": 0.03, "all methods": {"on_each_member's_sign": {"agree": 4, "disagree": 0}, "on_each_pair's_order": {"agree": 6, "disagree": 0}}, "r²SCAN against r²SCAN+rVV10": {"on_each_member's_sign": {"agree": 4, "disagree": 0}, "on_each_pair's_order": {"agree": 6, "disagree": 0}, "mean_difference": 0.0225, "mean_absolute_difference_as_percent_of_the_mean_size": 1.0, "mean_absolute_difference_in_changes_between_members_as_percent_of_their_mean_size": 1.9}, "PBEsol against r²SCAN+rVV10": {"on_each_member's_sign": {"agree": 4, "disagree": 0}, "on_each_pair's_order": {"agree": 6, "disagree": 0}, "mean_difference": -0.435, "mean_absolute_difference_as_percent_of_the_mean_size": 18.7, "mean_absolute_difference_in_changes_between_members_as_percent_of_their_mean_size": 13.7}, "LDA against r²SCAN+rVV10": {"on_each_member's_sign": {"agree": 4, "disagree": 0}, "on_each_pair's_order": {"agree": 6, "disagree": 0}, "mean_difference": -0.367, "mean_absolute_difference_as_percent_of_the_mean_size": 15.8, "mean_absolute_difference_in_changes_between_members_as_percent_of_their_mean_size": 14.5}, "HSE06 against r²SCAN+rVV10": {"on_each_member's_sign": {"agree": 4, "disagree": 0}, "on_each_pair's_order": {"agree": 6, "disagree": 0}, "mean_difference": 0.798, "mean_absolute_difference_as_percent_of_the_mean_size": 34.3, "mean_absolute_difference_in_changes_between_members_as_percent_of_their_mean_size": 10.7}}}, {"quantity": "the barrier to uniform reversal by the layered hexagonal structure, in meV per formula unit", "methods_and_checks": ["DFT, from structures that the learned potential PET-MAD proposed. Each semilocal functional has its own relaxations, and any other method is a single point on those of r²SCAN+rVV10. A film is a bulk cell, strained from its own composition's stress-free wurtzite phase. A barrier is its top over the starting state, so it leaves out the larger climb from any lower structure on the way. Barriers have no measured values. The nearest checks against measurements follow, for r²SCAN+rVV10. The steepest slope of a uniform reversal's energy against its polarisation, in stress-free cells, against alloy films' coercive fields: 4.0 times as large on 9 values (mark 50%). This missed our marks. In clamped AlScN it's 6 times. Films switch by nuclei and moving walls. That slope's relative changes, against those of coercive fields: the changes are 39% off; 12 of 14 go the right way. This met our marks."], "members": [{"member": "AlN", "r²SCAN+rVV10": 350.7, "r²SCAN": 348.2, "PBEsol": 315.6, "LDA": 327.1, "HSE06": 343.9}, {"member": "GaN", "r²SCAN+rVV10": 392.7, "r²SCAN": 385.9, "PBEsol": 367.1, "LDA": 387.0, "HSE06": 393.7}, {"member": "Al0.75Sc0.25N", "r²SCAN+rVV10": 221.7, "r²SCAN": 225.0, "PBEsol": 184.5, "LDA": 183.8, "HSE06": 221.1}, {"member": "Al0.67Sc0.33N", "r²SCAN+rVV10": 177.4, "r²SCAN": 183.6, "PBEsol": 142.7, "LDA": 141.6, "HSE06": 179.7}], "agreement": {"margin": 2.0, "all methods": {"on_each_member's_sign": {"agree": 4, "disagree": 0}, "on_each_pair's_order": {"agree": 6, "disagree": 0}}, "r²SCAN against r²SCAN+rVV10": {"on_each_member's_sign": {"agree": 4, "disagree": 0}, "on_each_pair's_order": {"agree": 6, "disagree": 0}, "mean_difference": 0.05, "mean_absolute_difference_as_percent_of_the_mean_size": 1.6, "mean_absolute_difference_in_changes_between_members_as_percent_of_their_mean_size": 5.8}, "PBEsol against r²SCAN+rVV10": {"on_each_member's_sign": {"agree": 4, "disagree": 0}, "on_each_pair's_order": {"agree": 6, "disagree": 0}, "mean_difference": -33.1, "mean_absolute_difference_as_percent_of_the_mean_size": 11.6, "mean_absolute_difference_in_changes_between_members_as_percent_of_their_mean_size": 4.5}, "LDA against r²SCAN+rVV10": {"on_each_member's_sign": {"agree": 4, "disagree": 0}, "on_each_pair's_order": {"agree": 6, "disagree": 0}, "mean_difference": -25.7, "mean_absolute_difference_as_percent_of_the_mean_size": 9.0, "mean_absolute_difference_in_changes_between_members_as_percent_of_their_mean_size": 14.0}, "HSE06 against r²SCAN+rVV10": {"on_each_member's_sign": {"agree": 4, "disagree": 0}, "on_each_pair's_order": {"agree": 6, "disagree": 0}, "mean_difference": -1.03, "mean_absolute_difference_as_percent_of_the_mean_size": 0.9, "mean_absolute_difference_in_changes_between_members_as_percent_of_their_mean_size": 3.7}}}, {"quantity": "the barrier on the lowest free path found, in meV per formula unit", "methods_and_checks": ["DFT, from structures that the learned potential PET-MAD proposed. Each semilocal functional has its own relaxations, and any other method is a single point on those of r²SCAN+rVV10. A film is a bulk cell, strained from its own composition's stress-free wurtzite phase. A barrier is its top over the starting state, so it leaves out the larger climb from any lower structure on the way. On a free path the rows of atoms needn't reverse in step, so its barrier depends on the cell's size. The main method is r²SCAN+rVV10. The other methods have only the saddle that is highest in the main one. Barriers have no measured values. The nearest checks against measurements follow, for r²SCAN+rVV10. The steepest slope of a uniform reversal's energy against its polarisation, in stress-free cells, against alloy films' coercive fields: 4.0 times as large on 9 values (mark 50%). This missed our marks. In clamped AlScN it's 6 times. Films switch by nuclei and moving walls. That slope's relative changes, against those of coercive fields: the changes are 39% off; 12 of 14 go the right way. This met our marks."], "members": [{"member": "AlN", "r²SCAN+rVV10": 34.8, "r²SCAN": 32.8, "PBEsol": 34.3, "LDA": 36.4, "HSE06": 32.7}, {"member": "GaN", "r²SCAN+rVV10": 63.3, "r²SCAN": 56.9, "PBEsol": 60.4, "LDA": 65.1, "HSE06": 55.6}, {"member": "Al0.75Sc0.25N", "r²SCAN+rVV10": 20.8, "r²SCAN": 17.7, "PBEsol": 23.0, "LDA": 23.5, "HSE06": 17.5}, {"member": "Al0.67Sc0.33N", "r²SCAN+rVV10": 28.0, "r²SCAN": 26.6, "PBEsol": 24.9, "LDA": 25.5, "HSE06": 24.9}], "agreement": {"margin": 2.0, "all methods": {"on_each_member's_sign": {"agree": 4, "disagree": 0}, "on_each_pair's_order": {"agree": 5, "disagree": 0, "too_close_to_tell": 1}}, "r²SCAN against r²SCAN+rVV10": {"on_each_member's_sign": {"agree": 4, "disagree": 0}, "on_each_pair's_order": {"agree": 6, "disagree": 0}, "mean_difference": -3.22, "mean_absolute_difference_as_percent_of_the_mean_size": 8.8, "mean_absolute_difference_in_changes_between_members_as_percent_of_their_mean_size": 12.0}, "PBEsol against r²SCAN+rVV10": {"on_each_member's_sign": {"agree": 4, "disagree": 0}, "on_each_pair's_order": {"agree": 5, "disagree": 0, "too_close_to_tell": 1}, "mean_difference": -1.08, "mean_absolute_difference_as_percent_of_the_mean_size": 5.9, "mean_absolute_difference_in_changes_between_members_as_percent_of_their_mean_size": 13.6}, "LDA against r²SCAN+rVV10": {"on_each_member's_sign": {"agree": 4, "disagree": 0}, "on_each_pair's_order": {"agree": 5, "disagree": 0, "too_close_to_tell": 1}, "mean_difference": 0.9, "mean_absolute_difference_as_percent_of_the_mean_size": 5.9, "mean_absolute_difference_in_changes_between_members_as_percent_of_their_mean_size": 11.8}, "HSE06 against r²SCAN+rVV10": {"on_each_member's_sign": {"agree": 4, "disagree": 0}, "on_each_pair's_order": {"agree": 6, "disagree": 0}, "mean_difference": -4.05, "mean_absolute_difference_as_percent_of_the_mean_size": 11.0, "mean_absolute_difference_in_changes_between_members_as_percent_of_their_mean_size": 12.7}}}, {"quantity": "the polarisation that reverses by the layered hexagonal structure, in μC/cm²", "methods_and_checks": ["DFT, from structures that the learned potential PET-MAD proposed. Each semilocal functional has its own relaxations, and any other method is a single point on those of r²SCAN+rVV10. A film is a bulk cell, strained from its own composition's stress-free wurtzite phase. The nearest checks against measurements follow, for r²SCAN+rVV10. The polarisation, against the remanent one of AlScN, AlBN, AlYN, AlGdN, GaScN and ZnMgO films: 7% off on 15 values (mark 10%); the changes are 37% off; 6 of 6 go the right way. This met our marks."], "members": [{"member": "AlN", "r²SCAN+rVV10": 113.9, "r²SCAN": 113.7, "PBEsol": 112.1, "LDA": 113.8}, {"member": "GaN", "r²SCAN+rVV10": 112.5, "r²SCAN": 112.0, "PBEsol": 111.6, "LDA": 113.8}, {"member": "Al0.75Sc0.25N", "r²SCAN+rVV10": 93.2, "r²SCAN": 93.5, "PBEsol": 90.6, "LDA": 91.4}, {"member": "Al0.67Sc0.33N", "r²SCAN+rVV10": 83.5, "r²SCAN": 84.0, "PBEsol": 80.6, "LDA": 81.0}], "agreement": {"margin": 0.3, "all methods": {"on_each_member's_sign": {"agree": 4, "disagree": 0}, "on_each_pair's_order": {"agree": 5, "disagree": 0, "too_close_to_tell": 1}}, "r²SCAN against r²SCAN+rVV10": {"on_each_member's_sign": {"agree": 4, "disagree": 0}, "on_each_pair's_order": {"agree": 6, "disagree": 0}, "mean_difference": 0.025, "mean_absolute_difference_as_percent_of_the_mean_size": 0.4, "mean_absolute_difference_in_changes_between_members_as_percent_of_their_mean_size": 3.2}, "PBEsol against r²SCAN+rVV10": {"on_each_member's_sign": {"agree": 4, "disagree": 0}, "on_each_pair's_order": {"agree": 6, "disagree": 0}, "mean_difference": -2.05, "mean_absolute_difference_as_percent_of_the_mean_size": 2.0, "mean_absolute_difference_in_changes_between_members_as_percent_of_their_mean_size": 6.2}, "LDA against r²SCAN+rVV10": {"on_each_member's_sign": {"agree": 4, "disagree": 0}, "on_each_pair's_order": {"agree": 5, "disagree": 0, "too_close_to_tell": 1}, "mean_difference": -0.775, "mean_absolute_difference_as_percent_of_the_mean_size": 1.4, "mean_absolute_difference_in_changes_between_members_as_percent_of_their_mean_size": 11.9}}}]}